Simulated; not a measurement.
{"material": "Al0.75Sc0.25N with Ga on 16.7% of the cation sites, as a (0001) film at -2% biaxial strain", "wanted": "its permittivity, stiffness and piezoelectric constants", "series": ["Al0.75Sc0.25N with 8 X on cation sites, in a cell of 48 formula units, as a film at -2% strain: the element X changes", "Al0.75Sc0.25N with n Ga on cation sites, in a cell of 48 formula units, as a film at -2% strain: the number n changes", "Al0.75Sc0.25N with 8 Ga on cation sites, in a cell of 48 formula units, as a film: the strain changes"], "method": "Plane-wave PAW DFT in our DFT code, at 0 K, in a neutral periodic cell of 48 formula units, Al28Sc12Ga8N48, with a smooth cutoff centred at 570 eV (510 in HSE06). Structures were searched with the learned potential PET-MAD, and relaxed on the forces of r²SCAN+rVV10. The cations are in one fixed quasi-random arrangement. The film is a bulk cell with no surfaces, whose plane is held at this strain from the same composition's stress-free wurtzite phase (positive is tensile). Its height is free. Values in r²SCAN, PBEsol and LDA are each relaxed again in that functional, on its own lattice. Gaps are between the last filled and the first empty level on four k-points that include Γ, after a search for lower electronic states, and HSE06's are on the r²SCAN+rVV10 structures. Optical permittivities and Born charges are by perturbation theory, on k-points that our DFT code refines. The ions' harmonic response, the stiffness and the Berry phases are by finite differences on the k-point (¼, ¼, ¼).", "definitions": "Permittivities are relative and at fixed strain, stiffnesses are at fixed field, and piezoelectric constants are the proper ones. All are those of one domain, with no part from moving walls, hopping defects or a change of phase. Axis 3 is c, from a cation to the anion that it bonds along c, and the tensors are averaged about it. d33f = e33/C33 and e31f = e31 − e33·C13/C33 are a clamped film's, kt² = e33²/(e33² + ε₀·ε33·C33), and the sound speed is the longitudinal one at open circuit. Stiffnesses are the slopes of the stress in the strained state, and C13 is that of σ3. The effective polar frequency is that at which one vibration with all the Born charges' strength would give the ions' part of the permittivity. The shifts are means along axis 3, for a field or a strain along it, and linearity is tested only there. Coordinations are Hoppe's effective ones.", "known_errors": ["Mean errors of r²SCAN+rVV10 against measurements at room temperature, with marks that were set beforehand: undoped wurtzites' stiffness, 5% on 15 values (mark 10%); undoped wurtzites' piezoelectric constants, 17% on 6 values (mark 20%); undoped wurtzites' static permittivity, 8% on 5 values (mark 15%); AlScN's stiffness, 5% on 14 values (mark 10%) and 8% on 6 changes with doping (mark 50%); AlScN's piezoelectric constants e, 10% on 11 values (mark 20%) and 22% on 2 changes with doping (mark 50%); AlScN's piezoelectric constants d, 13% on 7 values (mark 30%); d33 in wurtzite alloys other than AlScN, 57% on 4 values (mark 30%), which misses; their gain in d33, 37% on 6 changes with doping (mark 50%); AlN alloys' coupling, 36% on 7 values (mark 30%) and 65% on 2 changes with doping (mark 50%), which misses; AlN alloys' sound speed, 6% on 5 values (mark 7%) and 20% on 3 changes with doping (mark 50%); AlN alloys' static permittivity, 19% on 8 values (mark 20%); wurtzites' optical permittivity, 12% on 11 values (mark 10%) and 37% on 5 changes with doping (mark 50%), which misses.", "For AlN and its alloys alone, the sizes were off by these amounts: static permittivity −35 to +15% (9 values); constants e −13 to +24% (14 values); constants d −22 to +28% (9 values); coupling −4 to +94% (7 values); stiffness −16 to +14% (19 values); optical permittivity −6 to −3% (3 values).", "Most alloys' measured values are films' or resonators', and laboratories differ by up to about half, so that error may not all be the method's. Strained films, GaN's piezoelectric constants and hosts other than AlN, GaN and ZnO weren't checked against measurements.", "Against denser k-meshes, in three alloys, the semilocal permittivities, stiffnesses and e33 moved by 0.2% at most, and the shears' e by under 2%.", "In 8 polar cells VASP, along our DFT code's patterns of shifts, differed on average by 12.6% in the ions' part of ε33, 1.2% in e33 and 0.3% in C33.", "In 12 nitride alloys, the standard deviation between two or three quasi-random arrangements was 0 to 8% in e33, 1 to 12% in d33f and 0 to 5% in ε33."], "phases": {"wurtzite": {"static_permittivity_33": {"r²SCAN+rVV10": 11.05, "r²SCAN": 11.1, "PBEsol": 11.7, "LDA": 11.44}, "static_permittivity_11": {"r²SCAN+rVV10": 9.11, "r²SCAN": 9.13, "PBEsol": 9.66, "LDA": 9.47}, "optical_permittivity_33": {"r²SCAN+rVV10": 5.16, "r²SCAN": 5.14, "PBEsol": 5.62, "LDA": 5.54}, "optical_permittivity_11": {"r²SCAN+rVV10": 4.94, "r²SCAN": 4.93, "PBEsol": 5.37, "LDA": 5.31}, "e33_C_per_m2": {"r²SCAN+rVV10": 1.46, "r²SCAN": 1.4, "PBEsol": 1.49, "LDA": 1.58}, "e31_C_per_m2": {"r²SCAN+rVV10": -0.74, "r²SCAN": -0.72, "PBEsol": -0.75, "LDA": -0.78}, "e15_C_per_m2": {"r²SCAN+rVV10": -0.43, "r²SCAN": -0.41, "PBEsol": -0.43, "LDA": -0.45}, "d33f_pm_per_V": {"r²SCAN+rVV10": 4.69, "r²SCAN": 4.48, "PBEsol": 5.14, "LDA": 5.25}, "e31f_C_per_m2": {"r²SCAN+rVV10": -1.36, "r²SCAN": -1.3, "PBEsol": -1.41, "LDA": -1.5}, "thickness_coupling_kt2_percent": {"r²SCAN+rVV10": 6.5, "r²SCAN": 6.0, "PBEsol": 6.9, "LDA": 7.6}, "C33_GPa": {"r²SCAN+rVV10": 311, "r²SCAN": 312, "PBEsol": 290, "LDA": 301}, "C11_GPa": {"r²SCAN+rVV10": 347, "r²SCAN": 346, "PBEsol": 326, "LDA": 341}, "C12_GPa": {"r²SCAN+rVV10": 166, "r²SCAN": 162, "PBEsol": 160, "LDA": 170}, "C13_GPa": {"r²SCAN+rVV10": 132, "r²SCAN": 130, "PBEsol": 130, "LDA": 139}, "C44_GPa": {"r²SCAN+rVV10": 87, "r²SCAN": 88, "PBEsol": 80, "LDA": 83}, "sound_speed_along_c_km_per_s": {"r²SCAN+rVV10": 9.22, "r²SCAN": 9.22, "PBEsol": 8.93, "LDA": 9.03}, "gap_eV": {"r²SCAN+rVV10": 3.99, "r²SCAN": 4.01, "PBEsol": 3.56, "LDA": 3.54, "HSE06": 4.9}, "lattice_constants_A": {"r²SCAN+rVV10": [3.163, 5.146], "r²SCAN": [3.167, 5.156], "PBEsol": [3.168, 5.149], "LDA": [3.143, 5.104]}, "what_explains_them_in_r²SCAN+rVV10": {"c_over_a": 1.627, "mean_u": 0.3799, "least_and_most_buckling_of_a_column_A": [0.44, 0.71], "volume_per_cation_site_A3": 22.3, "density_g_per_cm3": 3.918, "by_element": {"Al": {"coordination": 4.0, "bond_A": 1.885, "bader_charge_e": 2.5, "born_charge_11_33_e": [2.6, 2.7], "shift_against_N_pm_per_MV_per_cm": 0.21, "shift_against_N_pm_per_percent_of_strain": 0.7}, "Ga": {"coordination": 4.0, "bond_A": 1.942, "bader_charge_e": 1.65, "born_charge_11_33_e": [2.62, 2.76], "shift_against_N_pm_per_MV_per_cm": 0.25, "shift_against_N_pm_per_percent_of_strain": 0.68}, "Sc": {"coordination": 4.0, "bond_A": 2.055, "bader_charge_e": 1.88, "born_charge_11_33_e": [3.03, 3.19], "shift_against_N_pm_per_MV_per_cm": 0.34, "shift_against_N_pm_per_percent_of_strain": 2.1}, "N": {"coordination": 3.8, "bond_A": 1.923, "bader_charge_e": -2.2, "born_charge_11_33_e": [-2.71, -2.83]}}, "mean_stress_in_the_plane_GPa": -7.5, "effective_polar_frequency_11_33_per_cm": [628, 551], "ions'_part_of_the_permittivity_33": {"linear": 5.89, "between fields of ±1 MV/cm": 5.89}, "with_the_ions_clamped": {"e33_C_per_m2": -0.72, "C33_GPa": 423}, "ions'_part_of_e33_C_per_m2": {"linear": 2.18, "between strains of ±0.5%": 2.18}}}}, "changes": {"from": "Al0.75Sc0.25N with Ga on 16.7% of the cation sites, as a (0001) film at 0% biaxial strain", "the wurtzite phase's static permittivity along c": {"r²SCAN+rVV10": -0.94, "r²SCAN": -0.92, "PBEsol": -1.05, "LDA": -1.04, "methods_agree_on_the_sign": "yes"}, "the wurtzite phase's e33, in C/m²": {"r²SCAN+rVV10": -0.56, "r²SCAN": -0.54, "PBEsol": -0.6, "LDA": -0.62, "methods_agree_on_the_sign": "yes"}, "the wurtzite phase's d33 with its plane clamped, in pm/V": {"r²SCAN+rVV10": -3.08, "r²SCAN": -2.96, "PBEsol": -3.59, "LDA": -3.68, "methods_agree_on_the_sign": "yes"}, "the wurtzite phase's thickness coupling kt², in %": {"r²SCAN+rVV10": -6.4, "r²SCAN": -6.0, "PBEsol": -7.0, "LDA": -7.5, "methods_agree_on_the_sign": "yes"}, "the wurtzite phase's C33, in GPa": {"r²SCAN+rVV10": 51, "r²SCAN": 50, "PBEsol": 51, "LDA": 54, "methods_agree_on_the_sign": "yes"}}, "r²SCAN+rVV10_structure_of_the_wurtzite_phase": {"cell_A": [[9.489, 0.0, 0.0], [0.0, 10.957, 0.0], [0.0, 0.0, 10.293]], "fractional_positions": {"Al": "0.9997 0.0036 0.9982; 0.1611 0.2511 0.0032; 0.9985 0.1634 0.2483; 0.1631 0.4127 0.2462; 0.9942 0.0014 0.5009; 0.9946 0.1660 0.7514; 0.9993 0.4988 0.9977; 0.1581 0.9215 0.2574; 0.9951 0.4985 0.5027; 0.1578 0.7530 0.5040; 0.9929 0.6657 0.7475; 0.1588 0.9185 0.7454; 0.3302 0.1726 0.2589; 0.5023 0.4100 0.2564; 0.5084 0.2500 0.4966; 0.3320 0.4969 0.0085; 0.5009 0.7494 0.9979; 0.5054 0.9216 0.2556; 0.5073 0.7505 0.5041; 0.5034 0.9145 0.7461; 0.8366 0.2471 0.9985; 0.6697 0.1623 0.2564; 0.8340 0.2491 0.5025; 0.6738 0.1639 0.7455; 0.8375 0.7495 0.9963; 0.8383 0.9207 0.2495; 0.6739 0.5002 0.5032; 0.8394 0.9171 0.7491", "Ga": "0.1549 0.2523 0.4990; 0.1593 0.4157 0.7555; 0.0016 0.6695 0.2530; 0.6733 0.9991 0.5028; 0.8375 0.4143 0.7511; 0.6684 0.5021 0.0003; 0.8337 0.7507 0.5022; 0.6740 0.6712 0.7530", "Sc": "0.1552 0.7502 0.9955; 0.3297 0.9981 0.0081; 0.5044 0.2528 0.0065; 0.3331 0.9966 0.4858; 0.3299 0.1638 0.7421; 0.5056 0.4155 0.7458; 0.3332 0.6714 0.2469; 0.3286 0.4968 0.4895; 0.3321 0.6696 0.7465; 0.6724 0.9957 0.9946; 0.8373 0.4125 0.2482; 0.6695 0.6725 0.2456", "N": "0.0010 0.0029 0.1854; 0.1624 0.2476 0.1903; 0.9920 0.1625 0.4343; 0.1454 0.4147 0.4281; 0.9973 0.0046 0.6861; 0.1482 0.2523 0.6877; 0.9997 0.1679 0.9383; 0.1653 0.4164 0.9470; 0.0124 0.5060 0.1800; 0.1598 0.7637 0.1944; 0.0008 0.6617 0.4432; 0.1463 0.9124 0.4393; 0.9993 0.5039 0.6872; 0.1485 0.7557 0.6901; 0.9840 0.6550 0.9296; 0.1555 0.9251 0.9284; 0.3313 0.0035 0.2202; 0.5022 0.2444 0.2085; 0.3339 0.1829 0.4438; 0.5170 0.4133 0.4412; 0.3321 0.9834 0.6893; 0.5145 0.2398 0.6796; 0.3235 0.1733 0.9441; 0.4963 0.4270 0.9448; 0.3344 0.4846 0.1973; 0.5003 0.7683 0.1789; 0.3321 0.6830 0.4531; 0.5164 0.9081 0.4368; 0.3233 0.4935 0.6868; 0.5129 0.7550 0.6856; 0.3394 0.6599 0.9541; 0.4975 0.9064 0.9283; 0.6692 0.0006 0.1987; 0.8324 0.2353 0.1831; 0.6719 0.1672 0.4405; 0.8339 0.4141 0.4507; 0.6717 0.9978 0.6964; 0.8348 0.2461 0.6871; 0.6788 0.1714 0.9278; 0.8372 0.4121 0.9455; 0.6562 0.4943 0.1885; 0.8457 0.7612 0.1804; 0.6658 0.6628 0.4469; 0.8380 0.9168 0.4352; 0.6803 0.5074 0.6866; 0.8381 0.7557 0.6909; 0.6691 0.6720 0.9461; 0.8500 0.9097 0.9327"}}, "run_times": ["one phase's search with PET-MAD, and its r²SCAN+rVV10 relaxations in our DFT code, 2 runs (96 atoms): 133 to 204 s each on 8 vCPUs (AMD EPYC).", "one phase's r²SCAN+rVV10 relaxations in our DFT code as a clamped film, with starts and steps from PET-MAD (96 atoms): 85 s on 8 vCPUs (AMD EPYC).", "r²SCAN+rVV10 relaxations and responses to fields and strains, for 1 phase, in our DFT code (96 atoms): 672 s on 16 vCPUs (AMD EPYC).", "the phases relaxed again in r²SCAN, in our DFT code, with steps from PET-MAD (96 atoms): 64 s on 8 vCPUs (AMD EPYC).", "r²SCAN relaxations and responses to fields and strains, for 1 phase, in our DFT code (96 atoms): 573 s on 16 vCPUs (Intel Xeon 6975P-C).", "the phases relaxed again in PBEsol, in our DFT code, with steps from PET-MAD (96 atoms): 104 s on 8 vCPUs (Intel Xeon).", "PBEsol relaxations and responses to fields and strains, for 1 phase, in our DFT code (96 atoms): 308 s on 16 vCPUs (AMD EPYC).", "the phases relaxed again in LDA, in our DFT code, with steps from PET-MAD (96 atoms): 61 s on 8 vCPUs (AMD EPYC).", "LDA relaxations and responses to fields and strains, for 1 phase, in our DFT code (96 atoms): 321 s on 16 vCPUs (Intel Xeon 6975P-C).", "HSE06 single points in our DFT code, with a search for lower electronic states (96 atoms): 446 s on 16 vCPUs (Intel Xeon)."]}